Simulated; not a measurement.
{"series": "Cr in place of B at the dislocations of BP", "what_changes": "the dislocation", "about": "These values are gathered from the members' own records, and the series may have further members that aren't given here. A pair of members is compared in the methods that have both. The methods disagree on it if two put it in opposite orders, each by more than any stated margin, and it's otherwise too close to tell if one is within that margin. Signs are counted likewise. A percentage is null where the mean size is within the margin. Agreement between methods doesn't show that they're right.", "quantities": [{"quantity": "the binding energy at the best place found, with the Fermi level at mid-gap unless a note says otherwise, in eV (positive for attraction)", "methods_and_checks": ["Plane-wave PAW DFT, on periodic arrays of dislocations 1 to 4 nm apart. r²SCAN relaxed the structures, and the other methods are single points. This kind of calculation missed its small check against measurements. In Si, r²SCAN binds neutral O 44% and neutral B 90% more strongly than measured, and neutral Au 53% more weakly, though measurements average over sites. A weaker check of sites, mostly against images of nitride alloys, passed with 9 of 10: in eight cases in GaN, AlN and diamond (four from one experiment) r²SCAN puts the solute on the observed side of the core, as its size alone would, and in GaN it picks the dislocation that gathers more Al, but not the one that gathers more Mg. Binding energies in other hosts, and the charge levels, are unchecked."], "members": [{"member": "30° Shockley partial (B core)", "r²SCAN": 1.81, "HSE06": 1.78, "dielectric-dependent r²SCAN hybrid": 1.81}, {"member": "30° Shockley partial (P core)", "r²SCAN": 1.74, "HSE06": 1.82, "dielectric-dependent r²SCAN hybrid": 1.82}], "agreement": {"margin": 0.03, "all methods": {"on_each_member's_sign": {"agree": 2, "disagree": 0}, "on_each_pair's_order": {"agree": 0, "disagree": 1}}, "HSE06 against r²SCAN": {"on_each_member's_sign": {"agree": 2, "disagree": 0}, "on_each_pair's_order": {"agree": 0, "disagree": 1}, "mean_difference": 0.025, "mean_absolute_difference_as_percent_of_the_mean_size": 3.1, "mean_absolute_difference_in_changes_between_members_as_percent_of_their_mean_size": 157.1}, "dielectric-dependent r²SCAN hybrid against r²SCAN": {"on_each_member's_sign": {"agree": 2, "disagree": 0}, "on_each_pair's_order": {"agree": 0, "disagree": 0, "too_close_to_tell": 1}, "mean_difference": 0.04, "mean_absolute_difference_as_percent_of_the_mean_size": 2.3, "mean_absolute_difference_in_changes_between_members_as_percent_of_their_mean_size": 114.3}}}]}